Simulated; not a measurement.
{"formula": "Zr5Al", "space_group": "Cm", "property": "optical response and colour of a metal", "method": {"name": "r²SCAN", "program": "dft", "known_error": "In our tests on 21 metals, its reflectance near 633 nm missed the measured one by 4 percentage points in the median, but by 19 to 28 in copper, TiN and AuAl₂, and in an earlier test by 38 in VN."}, "notes": ["The spectrum is that of independent particles, without local fields or spin–orbit coupling. The free electrons' damping isn't calculated, but taken as 0.1 eV. The transitions between bands are smeared by 0.1 eV, and their lifetimes, which would smooth peaks and dips, are left out.", "A reflectance is a flat surface's at normal incidence, and the colour is that of its mirror reflection in daylight. They and ε are means over polarisations. The film is free-standing and has that mean ε, and the sunlight is AM1.5G. The sphere is far smaller than the wavelength, and a value for a range is a mean over photon energy.", "The lowest plasmon is taken as the first energy at which ε₁ rises through zero with an ε₂ under 2, or under 5 if that zero is sharp. The strongest peak of energy loss can lie far higher. Over 8 eV ε₁ often grazes zero, so the plasmon can be many eV wide, and another zero could have counted. Its energy hasn't been tested against measurement."], "caution": "The crystal's structure or ground state is in some doubt; see the notes after the results.", "values": {"unscreened_plasma_energy_of_free_electrons_eV": 2.56, "least_unscreened_plasma_energy_over_polarisations_eV": 1.77, "polarisation_of_plasmon_and_onset": "in the direction in which the crystal conducts best", "lowest_plasmon_eV": 16.39, "interband_onset_eV": null, "reflectance_percent": {"450 nm": 56, "550 nm": 57, "633 nm": 59, "650 nm": 59}, "permittivity_at_633_nm": {"ε1": -2.6, "ε2": 24}, "interband_ε2": {"0.5 eV": 101, "0.75 eV": 71, "1 eV": 52, "1.25 eV": 38, "1.5 eV": 31, "2 eV": 23, "3 eV": 18, "5 eV": 7.0}, "plasmonic_quality_−ε1/ε2_at_633_nm": 0.11, "colour_CIELAB": {"L*": 80, "a*": 1, "b*": 1, "C*": 2}, "sunlight_absorbed_by_an_opaque_piece_percent": 38, "daylight_through_a_10_nm_film_percent": 20, "width_of_hyperbolic_range_eV": 0.0, "absorption_of_a_small_sphere_in_water_um2_per_um3": {"400 to 700 nm": 13, "700 to 1350 nm": 4.3}, "mean_interband_ε2_from_800_to_2500_nm": 55}, "structure": {"cell": {"a": 11.483, "b": 3.185, "c": 7.523, "beta": 105.07}, "sites": [["Zr", "2a", 0, 0, 0], ["Zr", "2a", 0.0379, 0, 0.6227], ["Zr", "2a", 0.3138, 0, 0.6792], ["Zr", "2a", 0.3692, 0, 0.2644], ["Zr", "2a", 0.6491, 0, 0.3357], ["Al", "2a", 0.7163, 0, 0.9541]], "relaxed_in": "r²SCAN", "starting_structure": "a calculated one from the Alexandria database"}, "ground_state": {"method": "r²SCAN", "program": "dft", "energy_above_hull_meV_per_atom": 86, "magnetic_order": "none"}, "notes_on_the_results": {"notes": ["The free electrons' plasma energy is 2.56 eV (3.5 along b, 2.1 at 49° from a and 1.8 at 34° from c). The plasmon is given for light polarised in the direction in which the crystal conducts best. That polarisation's ε₁ first rises through zero at 1.68 eV, but with an ε₂ of 24 that is too damped to count as a plasmon. The lowest zero that is sharp, or has little loss, is the plasmon at 16.39 eV.", "For light polarised in the direction in which the crystal conducts best, the ε₂ of the transitions between bands is already over 1 at 0.3 eV, the lowest energy that is looked at, so no onset is given. A clear window, in which it stays under 1 just above the plasmon, is looked for only where the plasmon lies under 5 eV.", "At 633 nm, by axis, ε is −7.8 + 24i at 21° from a, −0.77 + 26i along b and 0.83 + 23i at 36° from c. Depending on the polarisation, the reflectance runs from 55 to 63%, a contrast of 8 points.", "The absorption of a small sphere of it in water has no strong, clear peak between 0.5 and 5 eV, but rises to 76 μm² per μm³ by 5 eV. The sphere's plasmon needs ε₁ near −3.5 and a small ε₂.", "From 1.69 eV to 2.34 eV, ε₁ is negative for one polarisation and positive for another, and that is the widest of several such stretches. But to count as hyperbolic it has to be larger in size than ε₂ in both, and no such range is 0.05 eV wide. Within that stretch it comes nearest at 1.80 eV, where ε is −9.2 + 28i at 24° from a and 2.2 + 25i along b.", "The remaining notes are on the crystal's structure and ground state.", "Another structure of this formula, one from Alexandria in space group Cmmm, lies 50 meV per atom below the crystal."]}, "run_times": {"this_property": ["r²SCAN single point with independent-particle optics (6 atoms, 480 k-points, 240-point k-mesh for the optics, 96 bands, k·p interpolation between the k-points): 2.0 min on 4 vCPUs (Intel Xeon)."]}}